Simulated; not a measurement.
{"formula": "CuAtO3(OH)", "space_group": "Pnma", "property": "relaxed structure and formation energy", "method": {"name": "r²SCAN+U (U = 3 eV on Cu)", "program": "our DFT code", "known_error": "On oxides, oxysalts and halides of mono- and divalent Cu in our tests, each left out of the fit of its elements' energies, it missed measured formation enthalpies by 0.02 eV per atom on average."}, "notes": ["The values with spin–orbit coupling rest on a further run, with no atom moved and the spins started along c. All the others leave it out. In our tests on six compounds, our DFT code and VASP differed by 0.01 eV per atom on average in the coupling's effect on the formation energy.", "The hull is built from a list of measured and predicted phases of these elements, in the same method. Most of those were relaxed by a learned potential and then loosely by DFT, which in a few left the potential's cell as it was.", "The energies of the metals with a U, and of O₂, F₂ and Cl₂, each have a shift that is fitted to measured formation enthalpies.", "A label such as O1 counts that element's sites, in the structure's order.", "Our list of phases has no other structure of this formula, so none was compared.", "Nearly all the compounds of At from which the hull is built are copies of like elements' compounds, so a missing competing phase is likelier than usual.", "Spin–orbit coupling, left out unless a result names it, is strong in At. In our r²SCAN tests it raised four astatides' formation energies by 0.2 eV per At atom, lowered KAtF₄'s by as much, and narrowed the astatides' gaps by up to 0.9 eV.", "Astatine has no stable isotope, so this crystal is radioactive.", "In our tests on ten oxides and oxychlorides of divalent Cu, the gap in r²SCAN with a U missed measured ones by 0.4 eV on average, and was from 1.0 too narrow to 0.4 too wide.", "With spin–orbit coupling a gap in r²SCAN+U is usually too narrow, so it needn't be nearer the real one than the gap without.", "r²SCAN+U can choose the wrong magnetic order, or give one to a crystal that really has none."], "caution": "Some of these results are doubtful; see the notes after them.", "values": {"formation_energy_eV_per_atom": -0.703, "energy_above_hull_meV_per_atom": 0, "band_gap_eV": 2.33, "gap_is_direct": false, "least_direct_gap_eV": 2.34, "density_g_per_cm3": 6.76, "volume_Å3_per_atom": 11.88, "magnetic_order": "antiferromagnetic", "kind_of_order_is_decided_in_this_method": true, "net_moment_μB_per_formula_unit": 0.0, "formation_energy_with_spin_orbit_eV_per_atom": -0.627, "band_gap_with_spin_orbit_eV": 2.18, "dimensions_of_bonding": 3, "is_polar": false, "nearest_neighbours_Å": {"O–H": 0.99, "At–O": 1.93, "Cu–O": 1.95}, "neighbours": {"Cu": "6 O (2 at 1.95, 2 at 1.99 and 2 at 2.47 Å) [CuO₆ octahedron, uneven bonds, angles 80 to 100°]", "At": "6 O (3 at 1.93 to 2.02 and 3 at 2.44 to 2.48 Å)", "O1": "1 H at 0.99 Å, 2 Cu at 1.95 Å (Cu–O–Cu 115°) and 1 At at 2.48 Å", "O2": "1 H at 1.74 Å (bonded to another atom), 1 At at 1.93 Å and 2 Cu at 2.47 Å", "O3": "1 Cu at 1.99 Å and 2 At at 2.02 and 2.44 Å", "H": "1 O at 0.99 Å, facing 1 O at 1.74 Å (O–H···O 156°)"}, "shortest_distances_of_other_pairs_Å": {"Cu–Cu": 3.29}, "lowest_mixture_of_other_formulas": [{"formula": "CuAt2O6", "space_group": "P2_1", "share_of_atoms": 0.643, "formation_energy_eV_per_atom": -0.532, "structure_is_by_analogy": true}, {"formula": "H2O", "space_group": "Cmc2_1", "share_of_atoms": 0.214, "formation_energy_eV_per_atom": -1.094, "structure_is_from": "the Materials Project"}, {"formula": "CuO", "space_group": "C2/c", "share_of_atoms": 0.143, "formation_energy_eV_per_atom": -0.813, "structure_is_from": "the Materials Project"}], "energy_above_that_mixture_meV_per_atom": -10}, "structure": {"cell": {"a": 11.003, "b": 6.579, "c": 4.594}, "sites": [["Cu", "4a", 0, 0, 0], ["At", "4c", 0.2518, 0.25, 0.0533], ["O", "4c", 0.0363, 0.25, 0.2129], ["O", "4c", 0.3955, 0.25, 0.8142], ["O", "8d", 0.1624, 0.0381, 0.8164], ["H", "4c", 0.5057, 0.25, 0.0851]], "relaxed_in": "r²SCAN+U (U = 3 eV on Cu)", "before_relaxation": {"source": "a guess, made by putting other elements into another crystal's structure, with its cell estimated from like compounds, by learned potentials and a fit to DFT's volumes", "space_group": "Pnma", "cell": {"a": 10.905, "b": 6.715, "c": 4.837}, "sites": [["Cu", "4a", 0, 0, 0], ["At", "4c", 0.2474, 0.25, 0.0802], ["O", "4c", 0.0191, 0.25, 0.1811], ["O", "4c", 0.3991, 0.25, 0.8651], ["O", "8d", 0.1588, 0.0356, 0.8557], ["H", "4c", 0.484, 0.25, 0.1243]]}}, "notes_on_the_results": {"notes": ["DFT reaches this structure both by itself and after a learned potential has taken the relaxation's first steps. No distortion of lower symmetry was looked for, except any that an order of spins or orbitals brings, so the crystal may be unstable against one.", "Through its 6 O, Cu shares edges with 2 Cu and 2 At, and corners with 4 At. Through its 6 O, At shares edges with 2 Cu, and corners with 4 Cu and 4 At (At–O–At 128°).", "The formation energy is relative to Cu's fitted energy, solid At₂ (a calculated form, as the solid has never been made), O₂'s fitted energy and H₂ molecules.", "Occupations of the d shells' natural orbitals, out of 1 for each spin, with U = 3 eV on Cu: Cu, majority 1.00 × 3, 0.99 × 2 and minority 1.00 × 3, 0.98, 0.31.", "The electrons with a U may settle in several states, and this is the lowest that a search found in this cell.", "The band gap is indirect, from a point near k = (0, 0.43, 0.26) to a point near k = (0, 0.32, 0.17). At their nearest, the two edges' k-points lie 0.17 Å⁻¹ apart. The least direct gap lies at a point near k = (0, 0.4, 0.25). Here k is in the reciprocal axes of the conventional cell.", "Its band edges weren't searched for again with spin–orbit coupling, so its gap with that may be too wide."]}, "run_times": {"relaxation_and_ground_state": ["The learned potential PET-MAD, first guess at the structure, which DFT may not use (28 atoms): 13 s on 4 vCPUs (Intel Xeon).", "Our DFT code, r²SCAN+U single point, 14 runs (28 atoms): from 21 s (24 k-points, light settings) to 1.9 min (36 k-points, spin-polarised) on 4 vCPUs (Intel Xeon), summing to 17 min.", "Our DFT code, r²SCAN+U single point, 14 runs (spin-polarised): from 25 s (28 atoms, 24 k-points, light settings) to 2.3 min (28 atoms, 120 k-points) on 16 vCPUs, summing to 15 min.", "Our DFT code, r²SCAN+U search for the lowest filling of the orbitals, 3 runs (28 atoms, 8 k-points, spin-polarised, light settings): 45 s to 5.9 min each on 4 vCPUs (Intel Xeon), summing to 11 min.", "Our DFT code, r²SCAN+U relaxation, 3 runs (28 atoms, spin-polarised): from 49 s (30 k-points, 2 steps) to 8.6 min (30 k-points, 33 steps) on 16 vCPUs (Intel Xeon), summing to 14 min.", "Our DFT code, r²SCAN+U single point with band energies, 4 runs (28 atoms, spin-polarised): from 50 s (24 k-points, bands at 20 k-points) to 2.8 min (120 k-points, bands at 90 k-points) on 16 vCPUs (Intel Xeon), summing to 7.2 min.", "Our DFT code, r²SCAN+U+SOC single point with band energies (28 atoms, 24 k-points, bands at 20 k-points): 5.0 min on 16 vCPUs (Intel Xeon).", "Together these used 13 vCPU-hours."]}}